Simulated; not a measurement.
{"material": "amorphous BaO on monolayer WS₂", "family": "amorphous insulators on monolayer channels", "design": {"channel": "WS2", "host": "Ba", "guest": null, "share": 0.4, "nitrogen": 0}, "what": "one periodic stack of partly crystallised BaO and monolayer WS₂, with two interfaces", "formula": "Ba49W12H8O53S24", "method": "A stack is periodic, with one perfect trigonal prismatic sheet of 12 formula units between the two faces of a film of the insulator. The film was melted and quenched alone by the learned potential PET-MAD, with every mass set to 25 u, and four hydrogens on each face, which extra anions balance (two H₂O in an oxide). Restraints kept it within 21 Å, the anions apart, and each hydrogen on an anion near its face. That potential, with D3's dispersion, laid the sheet on the film and set the stack's height. Then r²SCAN+rVV10 relaxed its atoms for up to about eight steps at Γ, and r²SCAN at one other k-point lined up the sheet and the film's middle by the potentials at their atoms. The insulator's edges are medians over 6 cells of the glass alone, which PET-MAD quenched and r²SCAN relaxed. They are from PBE0 with 1/ε∞ of exact exchange, in one snapshot of PET-MAD's zero-point and 300 K vibrations. The sheet is cut from the 2H crystal, as r²SCAN+rVV10 relaxes that. Its edges are the free sheet's in HSE06, each moved as spin–orbit coupling moves r²SCAN's. The code is our DFT code, but for the crystal, the spin–orbit shifts and the glass's ε∞, which are VASP's.", "check_against_measurements": {"summary": "This method failed its check, against 20 barriers for holes by photoemission on MoS₂ and WS₂ of one or more layers. A change of insulator was 1.31 eV off (root mean square), where 0.5 was allowed and predicting no change gives 1.28. The values were 1.0 eV off, and the worst, one each of TiO₂ and ZnO, 2.5 eV. Three changes of channel on silica were 0.95 eV off, against 0.57. Six conduction edges by internal photoemission were from 0.4 eV too low to 1.4 eV too high. These figures are from before hydrogen was tethered to the anions in the melt. The channel's gap, which the barrier for electrons subtracts, is unchecked, as are the density, the permittivity and the bonds.", "properties": {}}, "caveats": ["The barriers rest on the dipoles of the film's faces, which the potential and the assumed amount of hydrogen set, and the standard errors leave that out. The potential feels no long-range field, and nothing keeps a film unpolarised. So a stack's barriers are for the film's middle, between faces whose own can differ by 2 eV. An insulator that is grown on a sheet may meet it quite differently, and its screening of the sheet's gap isn't included.", "A stack has a gap if r²SCAN gives it over 0.3 eV at its one k-point. The others are averaged in, and the mean is unsound if they are the majority.", "By our own rule, a cell is partly crystallised if its cations' strongest Bragg peak is over half a perfect crystal's. Glassy ones have 0.15 to 0.4 of it, and some lie between.", "The hybrid's gaps of these glasses can miss those of real films by about 2 eV either way. Silica's is 9.9 eV against a measured 8.9 (Afanas'ev and Stesmans, 2000).", "The quick quench leaves defects in some films, such as molecules of water, or silicon with under four anions."], "this_stack": {"electron_barrier_ev": null, "hole_barrier_ev": null, "r2scan_gap_at_one_k_point_ev": 0.067}, "mean_of_all_stacks": {"electron_barrier_ev": null, "hole_barrier_ev": null, "percent_with_a_gap": 14.286}, "partly_crystallised": true, "strongest_bragg_peak_of_the_cations": 0.837, "closest_pair_across_without_hydrogen": {"atoms": "S–O", "angstrom": 2.96}, "hydrogens_on_no_anion": 0, "quench_ps": 15.3, "structure_from_learned_potential": {"lattice_angstrom": [[10.97, 0.0, 0.0], [-5.485, 9.5, 0.0], [0.0, 0.0, 29.162]], "sites_fractional": [["W", 0.1342, 0.6181, 0.051], ["S", 0.8029, 0.2858, 0.9993], ["S", 0.8029, 0.285, 0.1067], ["W", 0.3008, 0.9516, 0.0513], ["S", 0.9661, 0.6179, 0.9985], ["S", 0.9707, 0.6193, 0.106], ["W", 0.1354, 0.1171, 0.0526], ["S", 0.8024, 0.7869, 0.0005], ["S", 0.803, 0.7857, 0.1067], ["W", 0.3024, 0.4519, 0.0518], ["S", 0.9689, 0.1192, 0.9999], ["S", 0.97, 0.1202, 0.1066], ["W", 0.4697, 0.7852, 0.0514], ["S", 0.1351, 0.4507, 0.9981], ["S", 0.1365, 0.4544, 0.1048], ["W", 0.4664, 0.2824, 0.0531], ["S", 0.1342, 0.9517, 0.9981], ["S", 0.1369, 0.9518, 0.1061], ["W", 0.6347, 0.6187, 0.0535], ["S", 0.3026, 0.284, 0.9988], ["S", 0.3003, 0.2847, 0.1055], ["W", 0.8018, 0.953, 0.0534], ["S", 0.4707, 0.6178, 0.9984], ["S", 0.4668, 0.6184, 0.1057], ["W", 0.6364, 0.1185, 0.0525], ["S", 0.3024, 0.7851, 0.9976], ["S", 0.3006, 0.784, 0.1034], ["W", 0.8036, 0.4512, 0.0535], ["S", 0.47, 0.1191, 0.9988], ["S", 0.4672, 0.1155, 0.1054], ["W", 0.9704, 0.7861, 0.0527], ["S", 0.634, 0.4483, 0.0022], ["S", 0.6344, 0.4505, 0.1068], ["W", 0.9689, 0.2858, 0.0527], ["S", 0.6373, 0.953, 0.9985], ["S", 0.6335, 0.951, 0.1062], ["O", 0.1375, 0.7706, 0.7747], ["Ba", 0.6408, 0.4944, 0.6181], ["Ba", 0.6255, 0.7583, 0.8247], ["O", 0.9215, 0.6509, 0.6445], ["O", 0.6951, 0.7304, 0.7494], ["O", 0.4824, 0.1793, 0.7972], ["O", 0.3195, 0.8453, 0.2942], ["O", 0.9937, 0.9287, 0.2725], ["Ba", 0.2651, 0.0627, 0.2897], ["O", 0.835, 0.8488, 0.4477], ["Ba", 0.703, 0.2987, 0.2364], ["O", 0.9225, 0.1445, 0.3539], ["O", 0.902, 0.0844, 0.8088], ["Ba", 0.4912, 0.419, 0.7744], ["Ba", 0.7178, 0.5927, 0.9088], ["Ba", 0.247, 0.4215, 0.8588], ["O", 0.4436, 0.1505, 0.4967], ["O", 0.1495, 0.6648, 0.2068], ["O", 0.9292, 0.6412, 0.3547], ["Ba", 0.4175, 0.4154, 0.2088], ["O", 0.3806, 0.644, 0.7956], ["Ba", 0.6243, 0.999, 0.6148], ["Ba", 0.3251, 0.0936, 0.5803], ["O", 0.8958, 0.129, 0.6407], ["O", 0.0554, 0.9567, 0.5585], ["O", 0.4236, 0.1462, 0.2142], ["Ba", 0.0336, 0.6913, 0.5571], ["O", 0.1295, 0.7457, 0.4693], ["Ba", 0.4857, 0.6724, 0.4059], ["O", 0.7049, 0.0347, 0.2294], ["O", 0.8403, 0.3495, 0.4472], ["O", 0.8437, 0.3722, 0.7353], ["Ba", 0.8159, 0.0149, 0.7279], ["O", 0.6975, 0.5313, 0.244], ["Ba", 0.4815, 0.1703, 0.4073], ["Ba", 0.0989, 0.9793, 0.4689], ["Ba", 0.068, 0.6966, 0.8568], ["O", 0.4883, 0.4212, 0.6884], ["O", 0.8858, 0.7944, 0.8633], ["O", 0.6359, 0.9942, 0.8626], ["Ba", 0.8837, 0.6692, 0.7343], ["O", 0.6462, 0.755, 0.3277], ["Ba", 0.1358, 0.4862, 0.7567], ["O", 0.1243, 0.242, 0.4683], ["Ba", 0.8961, 0.8778, 0.356], ["Ba", 0.0257, 0.1977, 0.5566], ["O", 0.3003, 0.8303, 0.5832], ["Ba", 0.9294, 0.3918, 0.649], ["Ba", 0.1052, 0.4817, 0.4678], ["Ba", 0.7944, 0.0759, 0.4407], ["O", 0.5298, 0.9444, 0.4081], ["O", 0.4283, 0.6444, 0.4963], ["Ba", 0.4608, 0.2042, 0.8793], ["O", 0.2161, 0.5677, 0.6725], ["O", 0.2859, 0.3228, 0.5825], ["O", 0.0421, 0.4604, 0.8431], ["Ba", 0.8696, 0.3642, 0.3547], ["O", 0.2278, 0.5436, 0.3796], ["Ba", 0.2361, 0.5475, 0.2805], ["O", 0.5103, 0.485, 0.863], ["Ba", 0.4896, 0.6752, 0.6971], ["Ba", 0.188, 0.7686, 0.3789], ["Ba", 0.5633, 0.1988, 0.7041], ["O", 0.5321, 0.4456, 0.4128], ["O", 0.695, 0.5298, 0.5263], ["O", 0.6652, 0.2648, 0.616], ["O", 0.6925, 0.0245, 0.5262], ["O", 0.2328, 0.3031, 0.7687], ["O", 0.6304, 0.7538, 0.6167], ["Ba", 0.7957, 0.5782, 0.4409], ["Ba", 0.408, 0.8816, 0.4973], ["Ba", 0.9083, 0.8869, 0.6324], ["O", 0.6111, 0.234, 0.3213], ["Ba", 0.1227, 0.0407, 0.7894], ["Ba", 0.4024, 0.8565, 0.2089], ["Ba", 0.8022, 0.2633, 0.8171], ["O", 0.7377, 0.3751, 0.8919], ["O", 0.4562, 0.6638, 0.2282], ["Ba", 0.4052, 0.9005, 0.7917], ["O", 0.2241, 0.044, 0.382], ["Ba", 0.8963, 0.0205, 0.8875], ["O", 0.3183, 0.9171, 0.8812], ["Ba", 0.5769, 0.9631, 0.3218], ["Ba", 0.9695, 0.6669, 0.2639], ["O", 0.1832, 0.1548, 0.8829], ["Ba", 0.9817, 0.1696, 0.2629], ["Ba", 0.3049, 0.579, 0.5889], ["O", 0.0463, 0.454, 0.5573], ["O", 0.3121, 0.3331, 0.2939], ["O", 0.5392, 0.9427, 0.711], ["Ba", 0.4081, 0.3849, 0.4976], ["Ba", 0.2128, 0.8183, 0.6757], ["Ba", 0.1827, 0.2758, 0.3789], ["O", 0.1596, 0.344, 0.206], ["O", 0.0063, 0.946, 0.7131], ["O", 0.3237, 0.077, 0.6663], ["Ba", 0.6867, 0.7719, 0.5257], ["Ba", 0.5695, 0.4706, 0.3237], ["Ba", 0.708, 0.2853, 0.5263], ["O", 0.9483, 0.3996, 0.2736], ["Ba", 0.2288, 0.2428, 0.6762], ["Ba", 0.7122, 0.7741, 0.2385], ["H", 0.7215, 0.0403, 0.1968], ["H", 0.1219, 0.3741, 0.1817], ["H", 0.1083, 0.5929, 0.1838], ["H", 0.3942, 0.1276, 0.1827], ["H", 0.1801, 0.0995, 0.9091], ["H", 0.5588, 0.9675, 0.8836], ["H", 0.8012, 0.3643, 0.912], ["H", 0.3233, 0.8923, 0.9125]]}, "structure_after_r2scan": {"lattice_angstrom": [[10.97, 0.0, 0.0], [-5.485, 9.5, 0.0], [0.0, 0.0, 29.162]], "sites_fractional": [["W", 0.1646, 0.5814, 0.0513], ["S", 0.8327, 0.2487, 0.9989], ["S", 0.8334, 0.2488, 0.1071], ["W", 0.3318, 0.9154, 0.0525], ["S", 0.9963, 0.5823, 0.9986], ["S", 0.9995, 0.5807, 0.1061], ["W", 0.1651, 0.0806, 0.0534], ["S", 0.8343, 0.7518, 0.0012], ["S", 0.8332, 0.7491, 0.1078], ["W", 0.3326, 0.4164, 0.0524], ["S", 0.9991, 0.0818, 0.9999], ["S", 0.0002, 0.0842, 0.1075], ["W", 0.5, 0.7491, 0.0524], ["S", 0.1655, 0.4143, 0.9979], ["S", 0.1665, 0.4182, 0.1055], ["W", 0.498, 0.2474, 0.0536], ["S", 0.165, 0.9152, 0.9991], ["S", 0.1671, 0.9154, 0.1074], ["W", 0.6655, 0.582, 0.0539], ["S", 0.332, 0.2476, 0.9994], ["S", 0.3311, 0.2491, 0.1065], ["W", 0.8325, 0.917, 0.0542], ["S", 0.5004, 0.5825, 0.999], ["S", 0.4987, 0.5833, 0.1065], ["W", 0.6669, 0.0828, 0.053], ["S", 0.3334, 0.7498, 0.9983], ["S", 0.3309, 0.7461, 0.1052], ["W", 0.8325, 0.4141, 0.0531], ["S", 0.4996, 0.0826, 0.9992], ["S", 0.4993, 0.0806, 0.1068], ["W", 0.0009, 0.7496, 0.0537], ["S", 0.6645, 0.413, 0.001], ["S", 0.6657, 0.4144, 0.1075], ["W", 0.9996, 0.2497, 0.0529], ["S", 0.6676, 0.9167, 0.9992], ["S", 0.6639, 0.9151, 0.1073], ["O", 0.1361, 0.7768, 0.7714], ["Ba", 0.6028, 0.4952, 0.6128], ["Ba", 0.6037, 0.7539, 0.829], ["O", 0.9391, 0.678, 0.6442], ["O", 0.6864, 0.7485, 0.7536], ["O", 0.454, 0.1789, 0.7973], ["O", 0.3028, 0.8541, 0.2941], ["O", 0.9805, 0.942, 0.2741], ["Ba", 0.2493, 0.0741, 0.292], ["O", 0.8221, 0.8619, 0.4464], ["Ba", 0.6828, 0.3085, 0.2373], ["O", 0.9096, 0.1578, 0.3537], ["O", 0.9234, 0.1175, 0.8105], ["Ba", 0.4868, 0.431, 0.7752], ["Ba", 0.6984, 0.5787, 0.9093], ["Ba", 0.2176, 0.4033, 0.8511], ["O", 0.439, 0.1676, 0.4977], ["O", 0.1253, 0.6838, 0.2019], ["O", 0.9151, 0.6555, 0.3536], ["Ba", 0.3855, 0.4177, 0.2111], ["O", 0.3661, 0.6459, 0.7965], ["Ba", 0.5994, 0.0005, 0.6156], ["Ba", 0.3136, 0.1046, 0.5811], ["O", 0.9403, 0.1662, 0.6457], ["O", 0.0508, 0.9741, 0.5579], ["O", 0.4058, 0.1552, 0.2127], ["Ba", 0.9987, 0.6931, 0.5556], ["O", 0.1283, 0.7636, 0.4695], ["Ba", 0.4705, 0.685, 0.4068], ["O", 0.6813, 0.043, 0.2314], ["O", 0.8262, 0.3612, 0.4458], ["O", 0.8375, 0.3985, 0.7354], ["Ba", 0.8219, 0.0307, 0.7303], ["O", 0.6701, 0.5383, 0.2436], ["Ba", 0.4706, 0.1853, 0.4094], ["Ba", 0.0833, 0.991, 0.4692], ["Ba", 0.0622, 0.7108, 0.8541], ["O", 0.5061, 0.4478, 0.6911], ["O", 0.8634, 0.787, 0.8676], ["O", 0.6295, 0.0011, 0.8584], ["Ba", 0.868, 0.676, 0.7325], ["O", 0.6267, 0.7657, 0.3251], ["Ba", 0.1261, 0.5109, 0.7546], ["O", 0.1242, 0.2614, 0.4696], ["Ba", 0.876, 0.8865, 0.3563], ["Ba", 0.9966, 0.2019, 0.5569], ["O", 0.3395, 0.8669, 0.5856], ["Ba", 0.9194, 0.4063, 0.6482], ["Ba", 0.088, 0.4932, 0.4678], ["Ba", 0.7798, 0.0888, 0.4404], ["O", 0.5198, 0.9591, 0.4097], ["O", 0.4222, 0.6614, 0.4957], ["Ba", 0.4526, 0.2046, 0.8796], ["O", 0.2152, 0.5846, 0.6725], ["O", 0.3367, 0.3689, 0.5848], ["O", 0.0206, 0.4658, 0.8467], ["Ba", 0.8572, 0.38, 0.3543], ["O", 0.2132, 0.5555, 0.3788], ["Ba", 0.2199, 0.5623, 0.2835], ["O", 0.4889, 0.4782, 0.8656], ["Ba", 0.4889, 0.6908, 0.6975], ["Ba", 0.172, 0.7823, 0.3793], ["Ba", 0.557, 0.2188, 0.7025], ["O", 0.521, 0.4604, 0.4136], ["O", 0.7393, 0.5727, 0.528], ["O", 0.6598, 0.2756, 0.6166], ["O", 0.7316, 0.0606, 0.5303], ["O", 0.2308, 0.3193, 0.7644], ["O", 0.629, 0.7684, 0.6171], ["Ba", 0.7808, 0.5901, 0.4402], ["Ba", 0.3869, 0.8904, 0.4968], ["Ba", 0.9021, 0.9003, 0.6325], ["O", 0.5995, 0.249, 0.3207], ["Ba", 0.1394, 0.0577, 0.7838], ["Ba", 0.3774, 0.8689, 0.2104], ["Ba", 0.7935, 0.2696, 0.8137], ["O", 0.7321, 0.3707, 0.8906], ["O", 0.4322, 0.6718, 0.2247], ["Ba", 0.4054, 0.9117, 0.7876], ["O", 0.2139, 0.058, 0.3821], ["Ba", 0.8918, 0.0267, 0.8848], ["O", 0.3166, 0.9201, 0.8814], ["Ba", 0.5618, 0.9775, 0.3235], ["Ba", 0.9488, 0.6807, 0.2632], ["O", 0.175, 0.1432, 0.8814], ["Ba", 0.961, 0.1752, 0.2649], ["Ba", 0.2929, 0.5959, 0.5878], ["O", 0.0369, 0.4674, 0.5568], ["O", 0.2927, 0.3444, 0.2937], ["O", 0.5509, 0.9664, 0.7102], ["Ba", 0.3837, 0.3934, 0.4965], ["Ba", 0.2009, 0.8313, 0.6746], ["Ba", 0.1675, 0.2872, 0.3797], ["O", 0.1284, 0.3509, 0.2047], ["O", 0.9966, 0.9471, 0.7135], ["O", 0.314, 0.0972, 0.6677], ["Ba", 0.6788, 0.7884, 0.5256], ["Ba", 0.5528, 0.4812, 0.3249], ["Ba", 0.6989, 0.2974, 0.5271], ["O", 0.9369, 0.4209, 0.2716], ["Ba", 0.2198, 0.2685, 0.6748], ["Ba", 0.6867, 0.782, 0.239], ["H", 0.7027, 0.0539, 0.199], ["H", 0.0764, 0.395, 0.1942], ["H", 0.0742, 0.5892, 0.1903], ["H", 0.3599, 0.1339, 0.1832], ["H", 0.1646, 0.0656, 0.9001], ["H", 0.5502, 0.9785, 0.8782], ["H", 0.8305, 0.3977, 0.8944], ["H", 0.3328, 0.8819, 0.909]]}, "definitions": "The barrier for holes is the channel's valence edge less the insulator's, and that for electrons is the insulator's conduction edge less the channel's. By our own rule, the glass's valence edge passes over one filled level for every 20 anions, which in oxides usually puts it 0.2 to 0.7 eV under the highest, and with nitrogen can put it further. Its conduction edge passes over up to as many empty levels that are spread over fewer than ten atoms.", "notes_on_the_results": {"why_null": "Most of this design's stacks have no gap, so charge can cross their interfaces and pin the line-up. The mean barriers are left null, as are those of each stack with no gap."}, "run_times": ["r²SCAN and HSE06 on the channel in our DFT code, 2 runs (3 to 12 atoms): 22 to 28 s each on 16 vCPUs (AMD EPYC, Intel Xeon).", "melt, quench and vibrations of the glass with PET-MAD, 6 runs (88 atoms): 935 to 1,506 s each on 4 vCPUs (AMD EPYC).", "r²SCAN relaxation of the glass in our DFT code, 6 runs (88 atoms): 201 to 2,735 s each on 16 vCPUs (AMD EPYC, Intel Xeon).", "levels of the glass in our DFT code, once with HSE06 and twice with dielectric-dependent PBE0, 6 runs (88 atoms): 299 to 526 s each on 16 vCPUs (AMD EPYC, Intel Xeon).", "melt and quench of the film with PET-MAD, 16 runs (110 atoms): 584 to 1,701 s each on 4 vCPUs (AMD EPYC, Intel Xeon).", "relaxation of the sheet on the film with PET-MAD and D3, 16 runs (146 atoms): 166 to 616 s each on 4 vCPUs (AMD EPYC).", "r²SCAN+rVV10 relaxation of the stack in our DFT code, 14 runs (146 atoms): 94 to 377 s each on 16 vCPUs (AMD EPYC, Intel Xeon).", "r²SCAN+rVV10 relaxation of the stack in our DFT code, with no result as it stopped with an error, 4 runs: 171 to 316 s each on 16 vCPUs (Intel Xeon)."]}